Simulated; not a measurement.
{"formula": "Cr3B7O13Cl", "space_group": "F-43c", "property": "phonon spectrum", "method": {"name": "harmonic phonons by finite displacements in r²SCAN+U", "program": "The DFT code for the forces and phonopy 4.13 for the interpolation, with our own scripts for the force constants and sums", "known_error": "In our tests of r²SCAN on magnetic insulators, mostly with a U, the highest optical frequency at Γ, without any longitudinal shift, was typically 1% from the measured one and at worst 35% (17 crystals), and the entropy, which lacks the spins' part, up to 22% too low (4)."}, "notes": ["The force constants are from frozen waves at 4 distinct wavevectors, on a superlattice that is at least 17 Å across.", "Its magnetic state has less symmetry than its space group, as has any distortion that comes with it, which can split modes, and where it makes two kinds of one named point, the softer is listed.", "The LO–TO splitting is from Born charges and ε∞ found by perturbation theory with PBEsol+U, on the crystal as relaxed in PBEsol+U, with a U of 2.8 eV on Cr, so the longitudinal modes and the highest frequency are less sure than the rest.", "The sums over the modes are given whether or not the crystal survives to each temperature, and leave out anharmonicity, thermal expansion and the spins' part.", "An instability between the calculated wavevectors could be missed, as could a weak one to a uniform strain.", "The Debye temperature is that of a Debye spectrum with the same mean frequency, and can lie far from the usual one, which rests on the sound waves.", "The dispersion's lines are in the reciprocal axes of the conventional cell, and run from Γ up to the wave that doubles the primitive cell. A point with * is interpolated, which is least sure for the lowest branches, and can make a real mode imaginary. At ζ = 0 the longitudinal modes have their shift for that direction. The moments make some equivalent directions unlike. Each line is only one of those, and its indices don't say which. Only the lowest and the highest modes are listed, and … stands for the rest.", "The remaining notes are on the crystal's structure and ground state.", "In our tests on oxides, the gap in r²SCAN with a U missed measured ones by 0.5 eV on average, and was about as often too wide as too narrow.", "r²SCAN+U can choose the wrong magnetic order, or give one to a crystal that really has none."], "caution": "The crystal's structure or ground state is in some doubt; see the notes after the results.", "values": {"has_imaginary_modes": false, "highest_frequency_cm-1": 1284, "optical_frequencies_at_gamma_cm-1": [53, 53, 56, 84, 84, 114, 114, 116, 132, 132, 133, 159, 192, 192, 192, 200, 200, 200, 220, 221, 221, 242, 242, 252, 252, 252, 281, 281, 281, 282, 282, 282, 316, 317, 317, 344, 344, 344, 357, 357, 357, 372, 376, 376, 376, 386, 405, 405, 405, 420, 420, 459, 459, 459, 465, 465, 479, 479, 479, 505, 505, 505, 517, 517, 517, 567, 567, 567, 586, 586, 586, 613, 613, 613, 625, 625, 625, 630, 630, 639, 646, 682, 682, 682, 685, 685, 685, 722, 774, 774, 814, 814, 814, 824, 824, 824, 878, 878, 883, 883, 883, 897, 943, 960, 960, 960, 963, 963, 963, 968, 968, 968, 971, 971, 971, 982, 982, 1057, 1057, 1057, 1061, 1066, 1066, 1066, 1093, 1093, 1093, 1146, 1146, 1146, 1157, 1157, 1180, 1180, 1180, 1186, 1232, 1232, 1249, 1249, 1249], "frequencies_at_zone_boundary_cm-1": {"X": [48, 50, 60, 77, 111, 114, 115, 116, 117, 122, 122, 127, 127, 132, 162, 162, 171, 171, 198, 221, 235, 235, 244, 258, 258, 263, 264, 266, 266, 266, 276, 287, 288, 299, 299, 303, 303, 314, 314, 321, 330, 330, 335, 350, 350, 361, 384, 384, 385, 403, 404, 404, 409, 431, 446, 463, 463, 467, 470, 470, 482, 496, 496, 514, 517, 525, 525, 532, 559, 559, 562, 564, 566, 572, 572, 577, 620, 620, 627, 636, 644, 644, 652, 653, 654, 664, 664, 729, 729, 748, 765, 779, 785, 791, 796, 796, 835, 835, 859, 867, 867, 868, 870, 879, 889, 938, 945, 945, 965, 965, 967, 967, 970, 971, 971, 972, 975, 975, 975, 1001, 1043, 1046, 1046, 1077, 1077, 1101, 1118, 1118, 1121, 1126, 1136, 1136, 1151, 1160, 1164, 1185, 1185, 1192, 1196, 1215, 1233, 1239, 1239, 1284], "L": [69, 69, 69, 69, 107, 107, 108, 108, 108, 108, 132, 132, 152, 152, 152, 152, 209, 209, 212, 212, 212, 212, 226, 226, 250, 250, 252, 252, 252, 252, 288, 288, 294, 294, 294, 294, 323, 323, 323, 323, 342, 342, 357, 357, 357, 357, 357, 357, 410, 410, 410, 410, 417, 417, 459, 459, 470, 470, 470, 470, 493, 493, 493, 493, 523, 523, 533, 533, 533, 533, 584, 584, 584, 584, 584, 584, 618, 618, 624, 624, 624, 624, 651, 651, 667, 667, 709, 709, 709, 709, 781, 781, 792, 792, 792, 792, 845, 845, 845, 845, 854, 854, 914, 914, 916, 916, 916, 916, 968, 968, 968, 968, 968, 968, 977, 977, 977, 977, 1000, 1000, 1053, 1053, 1061, 1061, 1061, 1061, 1125, 1125, 1129, 1129, 1129, 1129, 1155, 1155, 1175, 1175, 1175, 1175, 1233, 1233, 1233, 1233, 1250, 1250]}, "dispersion_cm-1": {"(ζ, 0, 0)": {"ζ = 0": [0, 0, 0, 53, 55, 73, 84, 84, 114, 114, 116, 132, 133, 135, 159, 192, 192, 195, 200, 200, 200, 220, "…", 1180, 1180, 1186, 1232, 1232, 1246, 1249, 1249, 1249], "ζ = 1/2*": [48, 50, 74, 74, 74, 80, 94, 110, 115, 115, 117, 129, 129, 148, 167, "…", 1206, 1224, 1243, 1244, 1244, 1271], "ζ = 1": [48, 50, 60, 77, 111, 114, 115, 116, 117, 122, 122, 127, 127, 132, 162, 162, "…", 1196, 1215, 1233, 1239, 1239, 1284]}, "(ζ, ζ, 0)": {"ζ = 0": [0, 0, 0, 53, 56, 72, 84, 84, 114, 114, 116, 132, 133, 135, 159, 192, 192, 195, 200, 200, 200, "…", 1180, 1180, 1186, 1232, 1232, 1246, 1249, 1249, 1249], "ζ = 1/2*": [55, 69, 70, 76, 95, 99, 103, 109, 116, 117, 122, 132, 138, 149, 163, "…", 1232, 1232, 1235, 1258, 1258], "ζ = 1": [48, 50, 60, 77, 111, 114, 115, 116, 117, 122, 122, 127, 127, 132, 162, 162, "…", 1196, 1215, 1233, 1239, 1239, 1284]}, "(ζ, ζ, ζ)": {"ζ = 0": [0, 0, 0, 53, 56, 72, 84, 84, 114, 114, 116, 132, 133, 135, 159, 192, 192, 195, 200, 200, 200, "…", 1180, 1180, 1186, 1232, 1232, 1246, 1249, 1249, 1249], "ζ = 1/4*": [55, 57, 68, 69, 80, 80, 83, 103, 113, 115, 116, 134, 135, 144, 150, "…", 1231, 1243, 1243, 1249, 1249], "ζ = 1/2": [69, 69, 70, 70, 105, 105, 107, 107, 108, 108, 132, 132, 152, 152, 152, 152, 209, 209, 212, 212, 212, 212, 226, 226, 250, 250, 252, 252, 253, 253, "…", 1155, 1155, 1175, 1175, 1175, 1175, 1233, 1233, 1233, 1233, 1250, 1250]}}, "density_of_states": {"bin_width_cm-1": 100, "percent_of_modes": [4, 9, 11, 10, 10, 9, 8, 5, 6, 11, 5, 8, 4]}, "mean_frequency_cm-1": 615, "mean_frequency_by_element_cm-1": {"Cr": 222, "B": 852, "O": 617, "Cl": 110}, "debye_temperature_of_the_mean_frequency_K": 1180, "widest_gap_cm-1": 12, "branch_groups": [{"branches": 54, "range_cm-1": [0, 434], "kinetic_energy_percent": {"O": 45, "Cr": 31, "B": 13, "Cl": 11}}, {"branches": 42, "range_cm-1": [446, 814], "kinetic_energy_percent": {"O": 76, "B": 21}}, {"branches": 48, "range_cm-1": [824, 1284], "kinetic_energy_percent": {"B": 55, "O": 45}}], "zero_point_energy_meV_per_atom": 114.4, "vibrational_free_energy_meV_per_atom": {"50 K": 114, "100 K": 113, "200 K": 109, "298 K": 99, "600 K": 43, "1000 K": -79}, "vibrational_entropy_J_per_K_mol_atoms": {"50 K": 0.7, "100 K": 2.6, "200 K": 7.1, "298 K": 11.6, "600 K": 23.6, "1000 K": 34.7}, "isochoric_heat_capacity_J_per_K_mol_atoms": {"50 K": 1.5, "100 K": 4.2, "200 K": 9.4, "298 K": 13.5, "600 K": 20.2, "1000 K": 23.0}, "isochoric_specific_heat_at_298_K_J_per_g_K": 0.68, "mean_on_site_force_constant_N_per_m": {"Cr": 207, "B": 531, "O": 434, "Cl": 28}, "rms_displacement_along_one_axis_at_298_K_Å": {"Cr": 0.095, "B": 0.064, "O": 0.063, "Cl": 0.148}, "rms_displacement_along_one_axis_at_0_K_Å": {"Cr": 0.046, "B": 0.05, "O": 0.048, "Cl": 0.069}}, "structure": {"cell": {"a": 12.114}, "sites": [["Cr", "24c", 0, 0.25, 0.25], ["B", "24d", 0.25, 0, 0], ["B", "32e", 0.08, 0.08, 0.08], ["O", "8a", 0, 0, 0], ["O", "96h", 0.0189, 0.0966, 0.1797], ["Cl", "8b", 0.25, 0.25, 0.25]], "relaxed_in": "r²SCAN+U (U = 1 eV on Cr)", "starting_structure": "a measured one from the Crystallography Open Database"}, "ground_state": {"method": "r²SCAN+U", "program": "dft", "energy_above_hull_meV_per_atom": 0, "magnetic_order": "antiferromagnetic"}, "notes_on_the_results": {"notes": ["The optical frequencies at Γ are without the shift of the longitudinal modes, which takes none above the highest.", "The zone's boundary is listed only where a wave doubles the cell. The softest mode there has 61% of its kinetic energy on Cr and 34% on Cl, and moves the atoms mostly across the wavevector. Cl moves furthest.", "The forces are those of its calculated antiferromagnetic order at 0 K.", "The remaining notes are on the crystal's structure and ground state.", "The lowest calculated mixture of competing phases rests on the fitted energy of Cr, with which that metal's compounds are usually off by 0.1 eV for each of its atoms, and seldom by over 0.3. Alloys and other metal-rich compounds of Cr are left out in r²SCAN+U, and one of them might lower the mixture."]}, "run_times": {"this_property": ["r²SCAN+U single point, 219 runs (spin-polarised): from 41 s (48 atoms, 4×4×4 k-mesh) to 2.7 min (96 atoms, 32 k-points) on 16 vCPUs (AMD EPYC), summing to 6.8 h.", "PBEsol+U single point, 2 runs (48 atoms, 3×3×3 k-mesh, spin-polarised): 13 to 16 s each on 16 vCPUs (AMD EPYC).", "PBEsol+U search for the lowest filling of the orbitals (48 atoms, 9 k-points, spin-polarised, light settings): 26 s on 4 vCPUs (AMD EPYC).", "PBEsol+U relaxation, 2 runs (48 atoms, spin-polarised): 38 s (3×3×3 k-mesh, 7 steps) and 38 s (108 k-points, 2 steps) on 16 vCPUs (AMD EPYC).", "PBEsol+U single point with band energies, 2 runs (48 atoms, 108 k-points, spin-polarised): 68 s (bands at 44 k-points) and 74 s (bands at 51 k-points) on 16 vCPUs (AMD EPYC).", "PBEsol+U DFPT permittivity and Born charges with their ground state (48 atoms, 50 k-points, further k-points of its own for the field's response, spin-polarised): 3.3 min on 16 vCPUs (AMD EPYC).", "phonopy, phonon spectrum and thermal properties from given force constants (48 atoms): 23 s on 4 vCPUs (AMD EPYC).", "phonopy, phonon density of states from given force constants (48 atoms): 11 s on 4 vCPUs (AMD EPYC).", "phonopy, phonon dispersion from given force constants (48 atoms): 3 s on 4 vCPUs (AMD EPYC).", "Together these used 111 vCPU-hours."]}}